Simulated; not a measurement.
{"formula": "Rb3NaAu2Sb2", "space_group": "Pm", "property": "electric field gradients and quadrupole couplings", "method": {"name": "r²SCAN+rVV10", "program": "dft", "known_error": "These runs use's own PAW data, which differ from the ground state's."}, "notes": ["The gradients are for atoms at rest. Vzz is the tensor's principal value of largest size. A coupling is the size of eQVzz/h, for the isotope's tabulated quadrupole moment Q (Stone, IAEA, INDC(NDS)-0833, 2021). A site's number counts its element's sites in the structure's order.", "Spin–orbit coupling is left out, which can move the gradients at and beside Au and Sb. In our tests it moved some heavy elements' by next to nothing, and Bi's in Bi₂Se₃ by over half.", "The remaining notes are on the crystal's structure and ground state.", "Without spin–orbit coupling, a narrow gap in r²SCAN+rVV10 of a compound of Sb, Te, Hg or Tl can be too wide as well as too narrow."], "caution": "Some of these results are doubtful; see the notes after them.", "structure": {"cell": {"a": 6.261, "b": 6.495, "c": 6.967, "beta": 107.13}, "sites": [["Rb", "1a", 0, 0, 0], ["Rb", "1a", 0.3713, 0, 0.6853], ["Rb", "1b", 0.0696, 0.5, 0.3126], ["Na", "1b", 0.7129, 0.5, 0.6291], ["Au", "2c", 0.5314, 0.2508, 0.1733], ["Sb", "1a", 0.7909, 0, 0.4424], ["Sb", "1b", 0.3089, 0.5, 0.8789]], "relaxed_in": "r²SCAN+rVV10", "starting_structure": "a calculated one from the Open Quantum Materials Database"}, "values": {"sites": {"Rb1": {"Vzz_1e21_V_per_m2": -3.02, "asymmetry": 0.55, "isotope": "87Rb", "quadrupole_coupling_size_MHz": 9.76, "highest_NQR_line_MHz": 5.12}, "Rb2": {"Vzz_1e21_V_per_m2": 1.62, "asymmetry": 0.17, "isotope": "87Rb", "quadrupole_coupling_size_MHz": 5.23, "highest_NQR_line_MHz": 2.63}, "Rb3": {"Vzz_1e21_V_per_m2": -3.32, "asymmetry": 0.43, "isotope": "87Rb", "quadrupole_coupling_size_MHz": 10.7, "highest_NQR_line_MHz": 5.52}, "Na": {"Vzz_1e21_V_per_m2": 0.161, "asymmetry": 0.77, "isotope": "23Na", "quadrupole_coupling_size_MHz": 0.406, "highest_NQR_line_MHz": 0.222}, "Au": {"Vzz_1e21_V_per_m2": -48.6, "asymmetry": 0.09, "Vzz_axis": "towards a neighbouring Sb", "isotope": "197Au", "quadrupole_coupling_size_MHz": 642, "highest_NQR_line_MHz": 322}, "Sb1": {"Vzz_1e21_V_per_m2": -18.1, "asymmetry": 0.43, "isotope": "121Sb", "quadrupole_coupling_size_MHz": 238, "highest_NQR_line_MHz": 69.0}, "Sb2": {"Vzz_1e21_V_per_m2": -6.9, "asymmetry": 0.99, "isotope": "121Sb", "quadrupole_coupling_size_MHz": 90.6, "highest_NQR_line_MHz": 24.0}}}, "ground_state": {"method": "r²SCAN+rVV10", "program": "dft", "energy_above_hull_meV_per_atom": 27, "magnetic_order": "none"}, "notes_on_the_results": {"notes": ["Among the atoms of Au, Vzz lies along 2 different directions.", "By Löwdin's projections in the DFT code, Au's d orbitals hold 9.79 electrons, and dxy + dx²−y² − (dxz + dyz)/2 − dz² is +0.14, with z along the axis of Vzz. These counts move charge from anions to cations, so they compare only between sites with like neighbours, and to about 0.03 electron. A positive imbalance makes Vzz more positive, but uneven p orbitals, which aren't counted, often outweigh it.", "The gradient at Au is less sure than the known error says. Those of linear gold(I) were 11 to 38% too small, and those of square-planar gold(III) up to 1.9 mm/s off, most of all where the measured one is near zero.", "Where the asymmetry is near 1, Vzz's sign and axis say little."]}, "run_times": {"this_property": ["r²SCAN+rVV10 single point with electric field gradients (8 atoms, 150 k-points): 45 s on 4 vCPUs (Intel Xeon).", "r²SCAN+rVV10 single point (8 atoms, 150 k-points): 65 s on 4 vCPUs (Intel Xeon).", "Together these used 7.3 vCPU-minutes."]}}